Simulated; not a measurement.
{"formula": "Sr4CaAg2", "space_group": "P2_1/m", "property": "relaxed structure and formation energy", "method": {"name": "r²SCAN", "program": "dft", "known_error": "On alloys and other crystals with few anions or none in our tests, it missed measured formation enthalpies by 0.05 eV per atom and volumes by 1.5% on average. Its competing phases and elements may have used any of our builds. Put on one zero, their energies agreed within 0.13 meV per atom in nine of ten, but about one magnetic run in fifty ended in another state."}, "notes": ["A learned potential took the relaxation's first steps, and DFT finished it. No distortion of lower symmetry was looked for, except any that an order of spins or orbitals brings, so the crystal may be unstable against one.", "The hull is built from a list of measured and predicted phases of these elements, in the same method. Most of those were relaxed by a learned potential and then loosely by DFT, which in a few left the potential's cell as it was.", "In our tests the cohesive energies of 22 transition metals missed by 0.4 eV per atom on average, and a compound carries its elements' errors in proportion.", "The states at the Fermi level are averaged over about 0.1 eV.", "A label such as Sr1 counts that element's sites, in the structure's order.", "The formation energy is relative to fcc Sr (ferromagnetic in r²SCAN, unlike the real metal; the moments lower that metal by about 8 meV per Sr atom), fcc Ca and fcc Ag.", "Our list of phases has no other structure of this formula, so none was compared."], "caution": "Some of these results are doubtful; see the notes after them.", "structure": {"cell": {"a": 8.714, "b": 7.31, "c": 10.09, "beta": 120.65}, "sites": [["Sr", "2e", 0.1358, 0.25, 0.5201], ["Sr", "2e", 0.6521, 0.25, 0.6507], ["Sr", "4f", 0.1643, 0.4996, 0.9218], ["Ca", "2e", 0.5735, 0.25, 0.2389], ["Ag", "2e", 0.2159, 0.25, 0.2289], ["Ag", "2e", 0.4673, 0.25, 0.8792]], "relaxed_in": "r²SCAN", "before_relaxation": {"source": "a calculated one from the Alexandria database", "space_group": "P2_1/m", "cell": {"a": 8.946, "b": 7.236, "c": 9.266, "beta": 112.77}, "sites": [["Sr", "2e", 0.1226, 0.25, 0.48], ["Sr", "2e", 0.8315, 0.25, 0.7472], ["Sr", "4f", 0.2637, 0.5021, 0.9162], ["Ca", "2e", 0.4853, 0.25, 0.3359], ["Ag", "2e", 0.0959, 0.25, 0.1223], ["Ag", "2e", 0.4839, 0.25, 0.7663]]}}, "values": {"formation_energy_eV_per_atom": -0.112, "energy_above_hull_meV_per_atom": 66, "cohesive_energy_eV_per_atom": 2.25, "band_gap_eV": 0.0, "states_at_fermi_level_per_eV_per_atom": 0.86, "unenhanced_sommerfeld_coefficient_mJ_per_K2_per_mol_of_atoms": 2.03, "density_g_per_cm3": 3.64, "volume_Å3_per_atom": 39.49, "magnetic_order": "none", "dimensions_of_bonding": 3, "is_polar": false, "nearest_neighbours_Å": {"Ca–Ag": 3.07, "Sr–Ag": 3.29}, "neighbours": {"Sr1": "2 Ag at 3.29 and 3.35 Å (121° apart), 7 Sr (1 at 3.99, 4 at 4.26 and 2 at 4.34 Å) and 1 Ca at 4.23 Å", "Sr2": "4 Ag (1 at 3.42, 2 at 3.84 and 1 at 4.01 Å), 1 Ca at 3.85 Å and 5 Sr (1 at 3.99, 2 at 4.18 and 2 at 4.28 Å)", "Sr3": "4 Ag at 3.33 to 3.42 Å, 7 Sr at 3.65 to 4.34 Å and 2 Ca at 3.83 and 3.87 Å", "Ca": "4 Ag (1 at 3.07, 1 at 3.26 and 2 at 3.80 Å, the nearest two 105° apart) and 6 Sr at 3.83 to 4.23 Å", "Ag1": "1 Ca at 3.07 Å and 8 Sr (5 at 3.35 to 3.42 and 3 at 3.84 to 4.01 Å)", "Ag2": "3 Ca (1 at 3.26 and 2 at 3.80 Å) and 6 Sr at 3.29 to 3.42 Å"}, "energy_above_that_mixture_meV_per_atom": 66}, "notes_on_the_results": {"notes": ["The crystal's relaxation moved far from the starting structure.", "The relaxation ended with a net 0.07 μB in its cell of 14 atoms, which counts as only a trace, so the final run had no spin."]}, "run_times": {"relaxation_and_ground_state": ["The learned potential PET-MAD, first guess at the structure, which DFT may not use (14 atoms): 13 s on 4 vCPUs (Intel Xeon).", "r²SCAN single point (14 atoms, 24 k-points, spin-polarised): 73 s on 4 vCPUs (Intel Xeon).", "r²SCAN single point, 2 runs (14 atoms, 72 k-points, light settings): 11 s and 30 s (spin-polarised) on 16 vCPUs.", "r²SCAN relaxation, 4 runs (14 atoms): from 40 s (160 k-points, 9 steps) to 3.5 min (72 k-points, spin-polarised, 11 steps) on 16 vCPUs, summing to 9.1 min.", "r²SCAN single point with band energies (14 atoms, 90 k-points, bands at 152 k-points): 24 s on 16 vCPUs (Intel Xeon).", "Together these used 2.8 vCPU-hours."]}}